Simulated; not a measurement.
{"material": "A monolayer of Pb₂SSe (Pb and S above, Pb and Se below), of SnS's type", "series": ["Monolayers of SnS's type, with X and S above, X and Se below: the element X changes", "Monolayers of SnS's type, with Pb and X above, Pb and Se below: the element X changes", "Monolayers of SnS's type, with Pb and S above, Pb and X below: the element X changes", "Monolayers of SnS's type, with X and S above, Pb and Se below: the element X changes"], "method": "Plane-wave PAW DFT in VASP, with static nuclei and a dipole correction, for a free-standing layer. It's relaxed in r²SCAN+rVV10 at 500 eV and 10×10 k-points, and everything is relaxed again in each of r²SCAN, PBEsol and LDA. The polar form's lattice is relaxed. HSE06 gives single points on the r²SCAN+rVV10 structures, at 350 eV and 8×8 k-points. Levels are generalised Kohn–Sham ones, on the mesh and the lines of symmetry, or for HSE06 on its mesh and at the main method's edges and valleys. Spin–orbit coupling is left out unless it's named, and starts with spin were tried in r²SCAN+rVV10. The layer's type of structure is assumed, and it may never have been made in that form. The polar form is tested by shaking it and relaxing it again without symmetry, in one cell. A reversal is the same in every cell, on the polar form's lattice. Its path is a climbing-image elastic band without symmetry, by way of the lowest of several forms that lie midway between the polarities. Any other of those that lies under that band's top gets a band too, and the lowest top, to within 1%, is the barrier. It's tested for a lower way beside it, by its curvatures or, if it's a midway form, by a shake. HSE06's barrier is only the highest of its energies at the summits and wells of r²SCAN+rVV10's path, and not its own saddle's. Real layers switch by nuclei and moving walls, so the barrier gives no coercive field or Curie temperature. The FFT grids are set by hand, so that compared runs share them, and VASP warns wherever one is under its accurate size.", "definitions": "The layer has two puckered planes, in a rectangular cell of 4 atoms. Its polar shift is the metals' along x (armchair), against the chalcogens that they face across the layer. The polarisation is the dipole per area, from Berry phases on the straight way from no shift, and the effective charge is a metal's share of that dipole over the shift. The potential's step is the electrostatic potential in the vacuum above less that below, and so is positive where the dipole points up. An electron's vacuum level is that much higher below than above. The barrier is the top of the path over the polar form, with that form's lattice held. A free lattice could instead turn its polar axis by way of the form with the shift along the diagonal, which lies far lower.", "known_errors": ["Against measurements, r²SCAN+rVV10's mean absolute error, as a share of their mean, is 0.4% for lattice constants (16 values; 8% in changes between like cases, with 15 of 16 the right way; mark met); 21% for polar displacements in the types of NbOI₂ and CuInP₂S₆ (8 values, mostly too low; 33% in changes between like cases, with 5 of 5 the right way; mark missed); 5% for the metals' pairing in NbOI₂'s type (3 values, mostly too high; 16% in changes between like cases, with 3 of 3 the right way; mark met); and it's right on whether one cell is polar, antipolar or centred for 17 of 17 compounds (mark met). The marks are our own, and were set beforehand. Nearly all those measurements are of bulk crystals, and some at room temperature. They don't include the lattices of SnS, SnSe, GeS or GeSe, on which the methods differ far more.", "Polarisations and barriers weren't checked against measurements. In an early sample of these monolayers, r²SCAN+rVV10's barriers differ from the RPA's by 4.6% (4 cases, mostly above, and 8% at worst). A barrier depends steeply on the lattice. Repeats with other shakes and four times the search found no lower form, and moved the relaxed barriers by up to 0.2 meV a cell in SnS, GeSe and In₂Se₃, and 2.5 meV (0.9%) in CuInP₂S₆.", "In an early sample, Quantum ESPRESSO differs from VASP by 0.1% (2 cases, mostly below, and 0.8% at worst) in the polarisation, and 3.0% (2 cases, and 47% at worst) in the barrier. Each such percentage is the sum of the differences' sizes over the sum of the values'. A later case can differ by more than the sample's worst.", "Band edges and gaps weren't checked against measurements. These methods' gaps, HSE06's included, are usually under a free layer's quasiparticle gap.", "That coupling would move an edge on those atoms by tenths of an eV, and usually narrow the gap."], "verdict": {"r²SCAN+rVV10": "The polar form is a local minimum.", "r²SCAN": "The polar form is a local minimum.", "PBEsol": "It has no polar well of 0.1 meV a cell or more.", "LDA": "It has no polar well of 0.1 meV a cell or more.", "methods_agree_on_whether_it_has_a_stable_polar_form": "no"}, "form_relaxed_from_a_polar_start": {"r²SCAN+rVV10": {"lattice_A": [4.316, 4.281], "thickness_A": 2.85, "polar_shift_A": 0.126}, "r²SCAN": {"lattice_A": [4.353, 4.296], "thickness_A": 2.85, "polar_shift_A": 0.164}, "PBEsol": {"lattice_A": [4.254, 4.254], "thickness_A": 2.78, "polar_shift_A": 0.004}, "LDA": {"lattice_A": [4.213, 4.213], "thickness_A": 2.77, "polar_shift_A": 0.0}, "r²SCAN+rVV10_bonds_A": ["Pb: 1 S at 2.68, 2 Se at 3.00, 2 Se at 3.08", "Pb: 1 Se at 2.78, 2 S at 2.91, 2 S at 3.19"], "polarisation_pC_per_m": {"r²SCAN+rVV10": 97.0, "r²SCAN": 122.0, "HSE06": 96.0}, "effective_charge_e": {"r²SCAN+rVV10": 4.4, "r²SCAN": 4.3, "HSE06": 4.4}, "potential's_step_V": {"r²SCAN+rVV10": 0.093, "r²SCAN": 0.094, "PBEsol": 0.09, "LDA": 0.079, "HSE06": 0.103}, "gap_eV": {"r²SCAN+rVV10": 1.812, "r²SCAN": 1.865, "PBEsol": 1.254, "LDA": 1.178, "HSE06": 2.042}, "valence_and_conduction_edges_against_the_vacuum_above_eV": {"r²SCAN+rVV10": [-4.511, -2.699], "r²SCAN": [-4.543, -2.678], "PBEsol": [-4.32, -3.066], "LDA": [-4.447, -3.268], "HSE06": [-4.64, -2.598]}, "their_places": {"r²SCAN+rVV10": ["0.84 of the way from Γ to X", "0.84 of the way from Γ to X"], "HSE06": ["0.84 of the way from Γ to X", "0.84 of the way from Γ to X"]}}, "other_forms'_energies_on_that_lattice_meV_per_cell": {"with no polar shift": {"r²SCAN+rVV10": 3.08, "r²SCAN": 8.16, "PBEsol": 0.0, "LDA": 0.0, "HSE06": 4.63}, "with the shift turned along y": {"r²SCAN+rVV10": 1.48, "r²SCAN": 4.04}, "with the cell's two metals shifted opposite ways": {"r²SCAN+rVV10": "relaxes to the polar form", "r²SCAN": "relaxes to the polar form", "PBEsol": "relaxes to no shift", "LDA": "relaxes to no shift"}, "relaxed from a start with the two planes slid opposite ways, and the metals close together between the chalcogens": {"r²SCAN+rVV10": "relaxes to the polar form", "r²SCAN": "relaxes to the polar form", "PBEsol": "relaxes to no shift", "LDA": "relaxes to no shift"}}, "other_forms'_energies_on_their_own_lattices_meV_per_cell": {"with no polar shift": {"r²SCAN+rVV10": 2.35, "r²SCAN": 6.05, "PBEsol": 0.0, "LDA": 0.0}, "with the shift along the diagonal": {"r²SCAN+rVV10": 0.56, "r²SCAN": 1.62, "PBEsol": "relaxes to no shift", "LDA": "relaxes to no shift"}}, "reversal_with_the_lattice_held": {"barrier_meV_per_cell": {"r²SCAN+rVV10": 1.5, "r²SCAN": 4.0, "HSE06": 2.0}, "methods_agree_that_the_top_is_above_the_polar_form": "yes", "route": {"r²SCAN+rVV10": "Relaxed along its whole length. At its top the upper and lower metals' shifts are −0.05 and −0.02 Å along x, and their mean is 0.09 Å along y.", "r²SCAN": "Relaxed along its whole length. At its top the upper and lower metals' shifts are 0.06 and 0.03 Å along x, and their mean is 0.12 Å along y."}, "r²SCAN+rVV10_path": {"distance_over_all_atoms_A": [0.0, 0.05, 0.1, 0.15, 0.2, 0.26, 0.29, 0.34, 0.38, 0.42], "energy_meV_per_cell": [0.0, 0.5, 1.1, 1.5, 1.5, 1.5, 1.4, 0.9, 0.3, 0.0], "polar_shift_A": [0.13, 0.1, 0.08, 0.05, 0.01, -0.04, -0.06, -0.09, -0.11, -0.13], "bonds_at_the_top_A": ["Pb: 1 S at 2.67, 1 Se at 3.01, 1 Se at 3.03, 1 Se at 3.05, 1 Se at 3.08", "Pb: 1 Se at 2.78, 1 S at 2.90, 1 S at 2.98, 1 S at 3.11, 1 S at 3.19"], "largest_force_left_at_the_top_eV_per_A": 0.002}}, "other_forms_in_larger_cells": {"search": "The learned potential PET-MAD relaxed 96 shaken starts in cells of 1×1, 2×1, 1×2, 3×1 and 2×2, on the polar form's lattice. r²SCAN+rVV10 then roughly relaxed its lowest other forms, which can lead back to one that is listed above.", "r²SCAN+rVV10": [{"cell": "2×2", "energy_over_the_polar_form_meV_per_cell": 3.0, "space_group_within_0.1_A": "Cmm2", "size_of_its_step_V": 0.09, "thickness_A": 2.84}, {"cell": "2×2", "energy_over_the_polar_form_meV_per_cell": 3.0, "space_group_within_0.1_A": "Cmm2", "size_of_its_step_V": 0.09, "thickness_A": 2.84}]}, "r²SCAN+rVV10_structure_relaxed_from_a_polar_start": {"cell_A": [[4.3158, 0.0, 0.0], [0.0, 4.2809, 0.0], [0.0, 0.0, 17.0]], "fractional_positions": {"Pb": "0.0742 0.0000 0.5837; 0.5450 0.5000 0.4162", "S": "0.5276 0.5000 0.5735", "Se": "0.0330 0.0000 0.4206"}}, "run_times": ["r²SCAN+rVV10 relaxation in VASP, 10 runs (4 atoms): 180 to 1,694 s each on 8 vCPUs (AMD EPYC, Intel Xeon).", "r²SCAN+rVV10 single point and bands in VASP (4 atoms): 138 s on 16 vCPUs (AMD EPYC).", "r²SCAN+rVV10 relaxation in VASP, 2 runs (4 atoms): 871 to 1,049 s each on 16 vCPUs (AMD EPYC).", "r²SCAN+rVV10 elastic band in VASP, 2 runs (4 atoms): 1,363 to 1,936 s each on 32 vCPUs (AMD EPYC).", "r²SCAN+rVV10 Berry phases in VASP (4 atoms): 555 s on 16 vCPUs (AMD EPYC).", "r²SCAN relaxation in VASP, 9 runs (4 atoms): 183 to 1,593 s each on 8 vCPUs (AMD EPYC).", "r²SCAN single point and bands in VASP (4 atoms): 110 s on 16 vCPUs (Intel Xeon).", "r²SCAN relaxation in VASP, 2 runs (4 atoms): 596 to 1,286 s each on 16 vCPUs (AMD EPYC).", "r²SCAN elastic band in VASP, 2 runs (4 atoms): 771 to 2,038 s each on 32 vCPUs (AMD EPYC).", "r²SCAN Berry phases in VASP (4 atoms): 462 s on 16 vCPUs (AMD EPYC).", "PBEsol relaxation in VASP, 7 runs (4 atoms): 30 to 841 s each on 8 vCPUs (AMD EPYC, Intel Xeon).", "PBEsol single point and bands in VASP (4 atoms): 65 s on 16 vCPUs (Intel Xeon).", "PBEsol single point and bands with spin–orbit coupling in VASP (4 atoms): 222 s on 32 vCPUs (AMD EPYC).", "LDA relaxation in VASP, 7 runs (4 atoms): 35 to 993 s each on 8 vCPUs (AMD EPYC).", "LDA single point and bands in VASP (4 atoms): 54 s on 16 vCPUs (AMD EPYC).", "HSE06 single point in VASP, 3 runs (4 atoms): 1,053 to 1,384 s each on 32 vCPUs (AMD EPYC).", "r²SCAN+rVV10 single points with spin in VASP (4 atoms): 462 s on 16 vCPUs (AMD EPYC).", "r²SCAN+rVV10 single points with spin in VASP (4 atoms): 519 s on 8 vCPUs (AMD EPYC).", "HSE06 Berry phases in VASP (4 atoms): 1,002 s on 16 vCPUs (Intel Xeon).", "a search for other forms with the learned potential PET-MAD (16 atoms): 70 s on 16 vCPUs (AMD EPYC).", "r²SCAN+rVV10 relaxation in VASP, 2 runs (16 atoms): 575 to 598 s each on 32 vCPUs (AMD EPYC).", "r²SCAN+rVV10 single points in VASP (16 atoms): 217 s on 16 vCPUs (AMD EPYC)."]}